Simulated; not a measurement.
{"material": "monolayer h-BN on Au(100)", "family": "monolayer boron nitride on conductors", "design": {"channel": "h-BN", "contact": "Au", "face": "(100)"}, "system": "monolayer h-BN on Au(100)", "channel": "h-BN", "contact": "Au", "contact_structure": "fcc", "contact_face": "(100)", "method": "One unstrained sheet on a slab of the contact, relaxed in r²SCAN+rVV10 by our DFT code, with 0.1 eV of Gaussian smearing, from a structure that the learned potential PET-MAD had chosen and relaxed. The free sheet's HSE06 band edges, with spin–orbit shifts from r²SCAN in VASP, are placed by the electrostatic potential at the sheet's innermost atoms. The values are the cells' weighted mean.", "check_against_measurements": {"summary": "Against published spectra on nine clean conductors (graphite, and faces of Cu, Ni, Pt, Ir, Rh and Ru, such as those of Fernandez et al.), the hole barriers were all too low, by 0.49 eV on average. The change from one contact to another was 0.40 eV off (root mean square), against 0.93 for predicting no change, or 0.39 against 0.52 without Ni. Rh counts at the upper of its two bands, and Ru at an upper band that was read by eye from a figure of Brugger et al. (2008). With the value that they state, the change is 1.14 eV off, against 1.44. A tenth measured contact gave no result. The other properties, the metallic compounds and the layered conductors but graphite weren't compared. These figures are from single relaxations, with no second start close to the contact.", "properties": {"hole barrier": {"bar": "missed, with an error in a change of 1.14 eV if Ru counts at its source's own value, against a bar of 0.40 and 1.44 for predicting no change, though the least resolved change rests on the 0.40 eV that its upper band gives", "least_change_taken_as_resolved": "0.4 eV"}}}, "known_limit": "A grown sheet's large moiré, with its tightly and loosely bound regions, isn't represented. Free h-BN's calculated conduction edge lies at Γ and near the vacuum level, so it is probably a diffuse state outside the sheet, which a contact would move. It was shifted rigidly all the same. The barrier to the sheet's own band at K is about 0.5 eV higher. The relaxation finds one minimum, from a learned potential's choice, though the sheet may have both a close one and a distant one.", "limits": "This is an ideal, clean and static contact to an undoped sheet, unlike a metal that is evaporated straight onto one. The free sheet's edges are moved rigidly, which leaves out the contact's screening of the gap and the mixing of their states. Barriers read from transistors can be far lower. Only pure Fe, Co and Ni have spin, and no charge density wave is looked for. The sheet can shift one thin slab's work function by up to about 0.3 eV.", "definitions": "The electron barrier is the sheet's conduction edge less the Fermi level, and the hole barrier the Fermi level less its valence edge. The spacing is between the two facing planes of atoms. The work of separation parts the two without letting either relax.", "free_sheet": {"structure": "honeycomb", "lattice_A": [2.499, 2.499], "ionisation_energy_eV": 6.576, "electron_affinity_eV": 0.955}, "values": {"electron_barrier_eV": 3.285, "hole_barrier_eV": 2.336, "work_function_of_slab_underside_eV": 5.12, "vacuum_level_change_on_adding_sheet_eV": -0.778, "rigid_work_of_separation_J_per_m2": 0.451, "spacing_between_outer_planes_A": 3.214}, "cells": [{"contact_thickness": "5 planes", "contact_strains": [0.0433, -0.0403], "area_A2": 75.74, "weight": 0.5, "values": {"electron_barrier_eV": 3.271, "hole_barrier_eV": 2.35, "work_function_of_slab_underside_eV": 5.098, "vacuum_level_change_on_adding_sheet_eV": -0.771, "rigid_work_of_separation_J_per_m2": 0.449, "spacing_between_outer_planes_A": 3.214}, "largest_force_eV_per_A": 0.009, "structure_from_learned_potential": {"cell_A": [[-7.498, -4.329, 0.0], [2.499, -8.658, 0.0], [0.0, 0.0, 25.677]], "symbols": ["B", "N", "B", "N", "B", "N", "B", "N", "B", "N", "B", "N", "B", "N", "B", "N", "B", "N", "B", "N", "B", "N", "B", "N", "B", "N", "B", "N", "Au", "Au", "Au", "Au", "Au", "Au", "Au", "Au", "Au", "Au", "Au", "Au", "Au", "Au", "Au", "Au", "Au", "Au", "Au", "Au", "Au", "Au", "Au", "Au", "Au", "Au", "Au", "Au", "Au", "Au", "Au", "Au", "Au", "Au", "Au", "Au", "Au", "Au", "Au", "Au", "Au", "Au", "Au", "Au", "Au"], "positions_A": [[-10.148, -14.955, 18.669], [-10.147, -13.512, 18.676], [-11.396, -12.79, 18.665], [-11.396, -11.348, 18.677], [-12.645, -10.626, 18.662], [-12.646, -9.183, 18.676], [-8.898, -12.792, 18.664], [-8.898, -11.349, 18.668], [-10.148, -10.627, 18.67], [-10.148, -9.184, 18.677], [-11.398, -8.462, 18.674], [-11.397, -7.019, 18.677], [-6.398, -12.793, 18.646], [-6.398, -11.349, 18.655], [-7.648, -10.628, 18.655], [-7.647, -9.185, 18.661], [-8.898, -8.463, 18.662], [-8.897, -7.02, 18.661], [-10.147, -6.299, 18.662], [-10.147, -4.855, 18.662], [-5.147, -10.628, 18.655], [-5.148, -9.184, 18.662], [-6.398, -8.463, 18.646], [-6.398, -7.02, 18.651], [-7.648, -6.299, 18.641], [-7.648, -4.855, 18.648], [-6.396, -4.133, 18.658], [-6.398, -2.69, 18.671], [0.006, -0.001, 15.34], [-2.496, -1.438, 15.342], [-0.825, -3.846, 15.338], [0.841, -6.254, 15.337], [-4.989, -2.892, 15.343], [-3.325, -5.293, 15.345], [-1.661, -7.695, 15.343], [-5.824, -6.738, 15.345], [-4.156, -9.146, 15.342], [-4.582, -11.063, 13.278], [0.417, -8.177, 13.278], [-0.417, -1.924, 13.278], [1.25, -4.329, 13.278], [-2.083, -9.62, 13.278], [-2.916, -3.367, 13.278], [-1.25, -5.772, 13.278], [-5.415, -4.81, 13.278], [-3.749, -7.215, 13.278], [-4.166, -9.139, 11.183], [0.833, -6.253, 11.183], [-4.999, -12.987, 11.183], [-5.832, -6.734, 11.183], [-1.666, -7.696, 11.183], [0.0, -10.101, 11.183], [-0.833, -3.848, 11.183], [-2.499, -11.544, 11.183], [-3.333, -5.291, 11.183], [-3.749, -7.215, 9.075], [-6.249, -8.658, 9.075], [-4.582, -11.063, 9.075], [-5.415, -4.81, 9.075], [-1.25, -5.772, 9.075], [0.417, -8.177, 9.075], [-0.417, -1.924, 9.075], [-2.083, -9.62, 9.075], [-2.916, -3.367, 9.075], [-3.333, -5.291, 7.0], [-5.832, -6.734, 7.0], [-4.166, -9.139, 7.0], [-4.999, -2.886, 7.0], [-0.833, -3.848, 7.0], [0.833, -6.253, 7.0], [0.0, 0.0, 7.0], [-1.666, -7.696, 7.0], [-2.499, -1.443, 7.0]]}, "structure_after_dft": {"cell_A": [[-7.498, -4.329, 0.0], [2.499, -8.658, 0.0], [0.0, 0.0, 25.677]], "symbols": ["B", "N", "B", "N", "B", "N", "B", "N", "B", "N", "B", "N", "B", "N", "B", "N", "B", "N", "B", "N", "B", "N", "B", "N", "B", "N", "B", "N", "Au", "Au", "Au", "Au", "Au", "Au", "Au", "Au", "Au", "Au", "Au", "Au", "Au", "Au", "Au", "Au", "Au", "Au", "Au", "Au", "Au", "Au", "Au", "Au", "Au", "Au", "Au", "Au", "Au", "Au", "Au", "Au", "Au", "Au", "Au", "Au", "Au", "Au", "Au", "Au", "Au", "Au", "Au", "Au", "Au"], "positions_A": [[-10.143, -14.952, 18.556], [-10.143, -13.51, 18.565], [-11.392, -12.787, 18.555], [-11.392, -11.345, 18.569], [-12.641, -10.622, 18.552], [-12.642, -9.18, 18.57], [-8.894, -12.789, 18.536], [-8.894, -11.345, 18.536], [-10.144, -10.624, 18.545], [-10.143, -9.18, 18.547], [-11.394, -8.459, 18.553], [-11.393, -7.016, 18.558], [-6.394, -12.788, 18.524], [-6.394, -11.345, 18.533], [-7.644, -10.623, 18.526], [-7.643, -9.18, 18.538], [-8.893, -8.459, 18.531], [-8.892, -7.016, 18.539], [-10.143, -6.295, 18.533], [-10.142, -4.851, 18.534], [-5.143, -10.624, 18.544], [-5.144, -9.18, 18.554], [-6.393, -8.459, 18.538], [-6.394, -7.016, 18.54], [-7.644, -6.295, 18.53], [-7.643, -4.851, 18.532], [-6.392, -4.129, 18.548], [-6.394, -2.686, 18.565], [0.005, -0.001, 15.331], [-2.502, -1.444, 15.33], [-0.834, -3.849, 15.328], [0.836, -6.254, 15.328], [-5.0, -2.884, 15.33], [-3.335, -5.29, 15.331], [-1.668, -7.697, 15.331], [-5.828, -6.734, 15.333], [-4.164, -9.138, 15.332], [-4.582, -11.063, 13.302], [0.417, -8.177, 13.302], [-0.417, -1.924, 13.302], [1.25, -4.329, 13.302], [-2.083, -9.62, 13.302], [-2.916, -3.367, 13.302], [-1.25, -5.772, 13.302], [-5.415, -4.81, 13.302], [-3.749, -7.215, 13.302], [-4.166, -9.139, 11.247], [0.833, -6.253, 11.247], [-4.999, -12.987, 11.247], [-5.832, -6.734, 11.247], [-1.666, -7.696, 11.247], [0.0, -10.101, 11.247], [-0.833, -3.848, 11.247], [-2.499, -11.544, 11.247], [-3.333, -5.291, 11.247], [-3.749, -7.215, 9.191], [-6.249, -8.658, 9.191], [-4.582, -11.063, 9.191], [-5.415, -4.81, 9.191], [-1.25, -5.772, 9.191], [0.417, -8.177, 9.191], [-0.417, -1.924, 9.191], [-2.083, -9.62, 9.191], [-2.916, -3.367, 9.191], [-3.333, -5.291, 7.162], [-5.832, -6.734, 7.162], [-4.166, -9.139, 7.162], [-4.999, -2.886, 7.162], [-0.833, -3.848, 7.162], [0.833, -6.253, 7.162], [0.0, 0.0, 7.162], [-1.666, -7.696, 7.162], [-2.499, -1.443, 7.162]]}}, {"contact_thickness": "6 planes", "contact_strains": [0.0433, -0.0403], "area_A2": 75.74, "weight": 0.5, "values": {"electron_barrier_eV": 3.299, "hole_barrier_eV": 2.321, "work_function_of_slab_underside_eV": 5.142, "vacuum_level_change_on_adding_sheet_eV": -0.785, "rigid_work_of_separation_J_per_m2": 0.453, "spacing_between_outer_planes_A": 3.214}, "largest_force_eV_per_A": 0.014, "structure_from_learned_potential": {"cell_A": [[-7.498, -4.329, 0.0], [2.499, -8.658, 0.0], [0.0, 0.0, 27.779]], "symbols": ["B", "N", "B", "N", "B", "N", "B", "N", "B", "N", "B", "N", "B", "N", "B", "N", "B", "N", "B", "N", "B", "N", "B", "N", "B", "N", "B", "N", "Au", "Au", "Au", "Au", "Au", "Au", "Au", "Au", "Au", "Au", "Au", "Au", "Au", "Au", "Au", "Au", "Au", "Au", "Au", "Au", "Au", "Au", "Au", "Au", "Au", "Au", "Au", "Au", "Au", "Au", "Au", "Au", "Au", "Au", "Au", "Au", "Au", "Au", "Au", "Au", "Au", "Au", "Au", "Au", "Au", "Au", "Au", "Au", "Au", "Au", "Au", "Au", "Au", "Au"], "positions_A": [[-10.146, -14.955, 20.771], [-10.146, -13.512, 20.778], [-11.395, -12.79, 20.767], [-11.395, -11.347, 20.779], [-12.644, -10.626, 20.765], [-12.645, -9.183, 20.778], [-8.896, -12.792, 20.766], [-8.897, -11.349, 20.771], [-10.147, -10.627, 20.772], [-10.147, -9.184, 20.779], [-11.397, -8.462, 20.775], [-11.396, -7.019, 20.779], [-6.397, -12.792, 20.748], [-6.397, -11.35, 20.758], [-7.647, -10.628, 20.757], [-7.646, -9.185, 20.763], [-8.897, -8.464, 20.764], [-8.896, -7.02, 20.763], [-10.146, -6.299, 20.764], [-10.146, -4.855, 20.764], [-5.146, -10.628, 20.757], [-5.147, -9.184, 20.765], [-6.396, -8.463, 20.749], [-6.396, -7.02, 20.754], [-7.646, -6.299, 20.744], [-7.646, -4.855, 20.751], [-6.395, -4.133, 20.761], [-6.397, -2.69, 20.773], [0.005, -0.001, 17.444], [-2.496, -1.44, 17.446], [-0.826, -3.846, 17.443], [0.841, -6.254, 17.441], [-4.99, -2.892, 17.447], [-3.325, -5.294, 17.449], [-1.66, -7.696, 17.447], [-5.826, -6.737, 17.449], [-4.156, -9.145, 17.446], [-4.582, -11.063, 15.384], [0.417, -8.177, 15.384], [-0.417, -1.924, 15.384], [1.25, -4.329, 15.384], [-2.083, -9.62, 15.384], [-2.916, -3.367, 15.384], [-1.25, -5.772, 15.384], [-5.415, -4.81, 15.384], [-3.749, -7.215, 15.384], [-4.166, -9.139, 13.286], [0.833, -6.253, 13.286], [-4.999, -12.987, 13.286], [-5.832, -6.734, 13.286], [-1.666, -7.696, 13.286], [0.0, -10.101, 13.286], [-0.833, -3.848, 13.286], [-2.499, -11.544, 13.286], [-3.333, -5.291, 13.286], [-3.749, -7.215, 11.181], [-6.249, -8.658, 11.181], [-4.582, -11.063, 11.181], [-5.415, -4.81, 11.181], [-1.25, -5.772, 11.181], [0.417, -8.177, 11.181], [-0.417, -1.924, 11.181], [-2.083, -9.62, 11.181], [-2.916, -3.367, 11.181], [-3.333, -5.291, 9.074], [-5.832, -6.734, 9.074], [-4.166, -9.139, 9.074], [-4.999, -2.886, 9.074], [-0.833, -3.848, 9.074], [0.833, -6.253, 9.074], [0.0, 0.0, 9.074], [-1.666, -7.696, 9.074], [-2.499, -1.443, 9.074], [-2.916, -3.367, 7.0], [-5.415, -4.81, 7.0], [-3.749, -7.215, 7.0], [-2.083, -9.62, 7.0], [-0.417, -1.924, 7.0], [-6.249, -8.658, 7.0], [-4.582, -11.063, 7.0], [-1.25, -5.772, 7.0], [0.417, -8.177, 7.0]]}, "structure_after_dft": {"cell_A": [[-7.498, -4.329, 0.0], [2.499, -8.658, 0.0], [0.0, 0.0, 27.779]], "symbols": ["B", "N", "B", "N", "B", "N", "B", "N", "B", "N", "B", "N", "B", "N", "B", "N", "B", "N", "B", "N", "B", "N", "B", "N", "B", "N", "B", "N", "Au", "Au", "Au", "Au", "Au", "Au", "Au", "Au", "Au", "Au", "Au", "Au", "Au", "Au", "Au", "Au", "Au", "Au", "Au", "Au", "Au", "Au", "Au", "Au", "Au", "Au", "Au", "Au", "Au", "Au", "Au", "Au", "Au", "Au", "Au", "Au", "Au", "Au", "Au", "Au", "Au", "Au", "Au", "Au", "Au", "Au", "Au", "Au", "Au", "Au", "Au", "Au", "Au", "Au"], "positions_A": [[-10.141, -14.951, 20.638], [-10.14, -13.509, 20.646], [-11.39, -12.786, 20.637], [-11.39, -11.344, 20.651], [-12.639, -10.622, 20.634], [-12.64, -9.179, 20.651], [-8.892, -12.788, 20.618], [-8.891, -11.344, 20.619], [-10.142, -10.623, 20.627], [-10.141, -9.18, 20.63], [-11.392, -8.458, 20.636], [-11.391, -7.015, 20.64], [-6.392, -12.787, 20.606], [-6.392, -11.344, 20.615], [-7.642, -10.622, 20.608], [-7.641, -9.18, 20.621], [-8.891, -8.458, 20.614], [-8.89, -7.015, 20.622], [-10.141, -6.294, 20.616], [-10.14, -4.851, 20.616], [-5.141, -10.623, 20.626], [-5.142, -9.18, 20.636], [-6.391, -8.459, 20.62], [-6.391, -7.015, 20.622], [-7.642, -6.294, 20.612], [-7.641, -4.85, 20.614], [-6.39, -4.128, 20.63], [-6.392, -2.686, 20.646], [0.005, 0.0, 17.413], [-2.501, -1.444, 17.413], [-0.834, -3.849, 17.411], [0.837, -6.254, 17.411], [-5.0, -2.884, 17.412], [-3.334, -5.291, 17.414], [-1.667, -7.697, 17.414], [-5.828, -6.734, 17.415], [-4.163, -9.138, 17.415], [-4.582, -11.063, 15.385], [0.417, -8.177, 15.385], [-0.417, -1.924, 15.385], [1.25, -4.329, 15.385], [-2.083, -9.62, 15.385], [-2.916, -3.367, 15.385], [-1.25, -5.772, 15.385], [-5.415, -4.81, 15.385], [-3.749, -7.215, 15.385], [-4.166, -9.139, 13.329], [0.833, -6.253, 13.329], [-4.999, -12.987, 13.329], [-5.832, -6.734, 13.329], [-1.666, -7.696, 13.329], [0.0, -10.101, 13.329], [-0.833, -3.848, 13.329], [-2.499, -11.544, 13.329], [-3.333, -5.291, 13.329], [-3.749, -7.215, 11.27], [-6.249, -8.658, 11.27], [-4.582, -11.063, 11.27], [-5.415, -4.81, 11.27], [-1.25, -5.772, 11.27], [0.417, -8.177, 11.27], [-0.417, -1.924, 11.27], [-2.083, -9.62, 11.27], [-2.916, -3.367, 11.27], [-3.333, -5.291, 9.212], [-5.832, -6.734, 9.212], [-4.166, -9.139, 9.212], [-4.999, -2.886, 9.212], [-0.833, -3.848, 9.212], [0.833, -6.253, 9.212], [0.0, 0.0, 9.212], [-1.666, -7.696, 9.212], [-2.499, -1.443, 9.212], [-2.916, -3.367, 7.184], [-5.415, -4.81, 7.184], [-3.749, -7.215, 7.184], [-2.083, -9.62, 7.184], [-0.417, -1.924, 7.184], [-6.249, -8.658, 7.184], [-4.582, -11.063, 7.184], [-1.25, -5.772, 7.184], [0.417, -8.177, 7.184]]}}], "run_times": ["starting structure from the learned potential PET-MAD, 2 runs (73 to 82 atoms): 43 to 45 s each on 16 vCPUs (AMD EPYC).", "r²SCAN+rVV10 relaxation in our DFT code, 2 runs (73 to 82 atoms): 229 to 302 s each on 16 vCPUs (AMD EPYC).", "r²SCAN+rVV10 single point in our DFT code, 2 runs (73 to 82 atoms): 91 to 126 s each on 60 vCPUs (AMD EPYC).", "r²SCAN+rVV10 single points on the whole and its two parts in our DFT code, 2 runs (73 to 82 atoms): 93 to 127 s each on 16 vCPUs (AMD EPYC)."]}